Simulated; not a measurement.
{"formula": "BiAsO4", "space_group": "I4_1/a", "property": "elastic stiffness", "method": {"name": "r²SCAN, from the stresses under strains of about 1% with the atoms relaxed, at 0 K", "program": "dft", "known_error": "In our tests of r²SCAN on semiconductors and insulators without moments, the bulk modulus was typically 6% from the measured one (167 crystals), and the shear modulus 4%, mostly too high (57)."}, "notes": ["The constants are the independent ones, in Voigt's notation, with x along a and y in the plane of a and b.", "The first three moduli are a polycrystal's, as Hill's means of Reuss's and Voigt's bounds, and they give the sound speeds and the Debye temperature. The hydrostatic bulk modulus is a single crystal's, in the limit of zero pressure. The minimum conductivity is Cahill's estimate of what vibrations alone would carry in the same solid fully disordered, at high temperature, and isn't the crystal's.", "An elastically stable crystal can still have unstable vibrations.", "The values leave out spin–orbit coupling.", "The remaining notes are on the crystal's structure and ground state.", "With spin–orbit coupling a gap in r²SCAN is usually too narrow, so it needn't be nearer the real one than the gap without."], "structure": {"origin_choice": 2, "cell": {"a": 5.096, "c": 11.702}, "sites": [["Bi", "4a", 0, 0.25, 0.125], ["As", "4b", 0, 0.25, 0.625], ["O", "16f", 0.14, 0.0044, 0.7023]], "relaxed_in": "r²SCAN", "starting_structure": "a calculated one from the Materials Project"}, "values": {"bulk_modulus_GPa": 143, "shear_modulus_GPa": 43.0, "young_modulus_GPa": 117, "poisson_ratio": 0.36, "elastically_stable": true, "elastic_constants_GPa": {"C11": 215, "C12": 144, "C13": 100, "C33": 186, "C44": 40.3, "C66": 75.7, "C16": -32.5}, "density_g_per_cm3": 7.6, "hydrostatic_bulk_modulus_GPa": 141, "bulk_modulus_bounds_GPa": [141, 145], "shear_modulus_bounds_GPa": [36.6, 49.4], "universal_anisotropy_index": 1.8, "bulk_over_shear_modulus": 3.33, "young_moduli_along_x_y_z_GPa": [73.6, 73.6, 130], "linear_compressibilities_along_x_y_z_per_TPa": [1.84, 1.84, 3.39], "longitudinal_sound_speed_km_per_s": 5.13, "transverse_sound_speed_km_per_s": 2.38, "mean_sound_speed_km_per_s": 2.68, "debye_temperature_K": 342, "minimum_lattice_thermal_conductivity_W_per_m_K": 1.0}, "measured": ["Measured: density 7.64 g/cm³ (tetrarooseveltite, scheelite type, from X-ray cell)."], "ground_state": {"method": "r²SCAN", "program": "dft", "energy_above_hull_meV_per_atom": 0, "magnetic_order": "none"}, "notes_on_the_results": {"notes": ["The remaining notes are on the crystal's structure and ground state.", "Without spin–orbit coupling, a wide gap in r²SCAN of an oxide of Bi is typically within about 10% of the measured edge of absorption."]}, "run_times": {"this_property": ["r²SCAN relaxation in a fixed cell for the elastic constants, 5 runs (12 atoms, 128 k-points): from 8 s (1 step) to 60 s (6 steps) on 4 vCPUs, summing to 2.5 min."]}}